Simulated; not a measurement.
{"formula": "LiNpICl4", "space_group": "C2/m", "property": "altermagnetism and spin splitting", "method": {"name": "r²SCAN+U (U = 1 eV on Np)", "program": "dft", "known_error": "Its classing of a given order agreed with a second analysis for all 137 antiferromagnets in our tests, so it is as sure as the calculated order and structure."}, "notes": ["These values belong to the calculated collinear order, which may well not be the real one, and another order would have others.", "The values leave out spin–orbit coupling.", "The remaining notes are on the crystal's structure and ground state.", "The moments on neptunium are the spins alone, without the orbital moment, which opposes the spin and is usually as large or larger. The real moments on neptunium, and their order, may be quite different, or they may vanish.", "r²SCAN+U can choose the wrong magnetic order, or give one to a crystal that really has none."], "caution": "The crystal's structure or ground state is in some doubt; see the notes after the results.", "structure": {"cell": {"a": 11.294, "b": 8.721, "c": 11.303, "beta": 116.12}, "sites": [["Li", "4i", 0.1904, 0, 0.3402], ["Np", "4i", 0.4469, 0, 0.7789], ["I", "4i", 0.3003, 0, 0.9545], ["Cl", "4i", 0.2277, 0, 0.5654], ["Cl", "4i", 0.3963, 0, 0.3302], ["Cl", "8j", 0.0524, 0.2041, 0.2124]], "relaxed_in": "r²SCAN+U (U = 1 eV on Np)", "starting_structure": "a calculated one from the Alexandria database"}, "values": {"is_altermagnet": false, "largest_spin_moment_within_a_sphere_μB": 2.88}, "ground_state": {"method": "r²SCAN+U", "program": "dft", "energy_above_hull_meV_per_atom": 124, "magnetic_order": "antiferromagnetic", "kind_of_order_is_decided_in_this_method": false}, "notes_on_the_results": {"notes": ["In the calculated order, spins are parallel out to 6.92 Å, and opposed in half of the Np–Np pairs at 7.13 Å and in half at 7.34 Å. The real crystal's pattern can be another.", "It isn't an altermagnet, since a translation takes one spin's atoms to the other's, which makes the two spins' bands the same at every k-point. None of the orders that were searched is one.", "The remaining notes are on the crystal's structure and ground state.", "The magnetic order is undecided, since the lowest states are too close to rank with confidence.", "The gap depends on the order: in r²SCAN+U and on the same k-points, another state, with a net moment of 3.0 μB per formula unit, has a gap that is 0.06 eV narrower."]}}